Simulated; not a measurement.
{"formula": "BeZnGe2As4", "space_group": "I-42m", "property": "band gap under pressure", "method": {"name": "r²SCAN, from cells of slightly less and more volume with the shape and atoms relaxed, at 0 K", "program": "dft", "known_error": "In our tests of r²SCAN on nine mostly stiff crystals without moments, the gap's dE/d ln V was on average 1.0 eV from the measured one and its dE/dP 7 meV per GPa, though a soft crystal's error per GPa can be many times that."}, "caution": "The crystal's structure or ground state is in some doubt; see the notes after the results.", "values": {"gap_slope_with_pressure_meV_per_GPa": 33.5, "gap_slope_with_log_volume_eV": -2.47, "least_direct_gap_slope_with_log_volume_eV": -3.5, "hydrostatic_bulk_modulus_GPa": 73.7}, "structure": {"cell": {"a": 5.536, "c": 10.987}, "sites": [["Be", "2a", 0, 0, 0], ["Zn", "2b", 0, 0, 0.5], ["Ge", "4d", 0, 0.5, 0.25], ["As", "8i", 0.2367, 0.2367, 0.1157]], "relaxed_in": "r²SCAN", "starting_structure": "a calculated one from the Alexandria database"}, "ground_state": {"method": "r²SCAN", "program": "dft", "energy_above_hull_meV_per_atom": 15, "band_gap_eV": 0.09, "magnetic_order": "none"}, "notes_on_the_results": {"notes": ["With 1% less and more volume (steps of 0.01 in ln V), and the shape and atoms relaxed, the pressure changes by +0.75 and −0.72 GPa, which is a bulk modulus of 73.7 GPa. Each 1% of volume changes a by 0.33% and c by 0.33%.", "The r²SCAN gap changes by +25 meV when squeezed and by −24 meV when stretched, so dE/d ln V is −2.47 eV and dE/dP is 33.5 meV per GPa.", "The least direct gap changes by +35 meV when squeezed and by −35 meV when stretched, so its dE/d ln V is −3.50 eV and its dE/dP is 47.5 meV per GPa.", "The remaining notes are on the crystal's structure and ground state.", "In r²SCAN, a gap as narrow as this crystal's is often half the real one, or less."]}, "run_times": {"this_property": ["r²SCAN relaxation in a fixed cell, 5 runs (8 atoms, 600 k-points): from 7 s (1 step) to 14 s (3 steps) on 16 vCPUs (AMD EPYC), summing to 49 s.", "r²SCAN single point with band energies, 3 runs (8 atoms): from 20 s (147 k-points, bands at 90 k-points) to 27 s (245 k-points, bands at 114 k-points) on 4 vCPUs (AMD EPYC), summing to 71 s.", "Together these used 18 vCPU-minutes."]}}